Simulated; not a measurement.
{"subject": "Segregation of Ti to the coincidence interface of Rh(111) with Ti-terminated TiN(111)", "series": ["Guests at the coincidence interface of Rh(111) with Ti-terminated TiN(111), in which the guest changes", "Ti at the interfaces of Rh (fcc), in which the other material or the faces that meet changes"], "method": "Plane-wave PAW r²SCAN, at a cutoff of 510 eV, with no spin–orbit coupling, zero-point energy or entropy. The periodic cell has 187 sites and one guest for every 1.00 nm² of the interface, 10.7 Å from its images. Its size is fixed, and its second interface, whose atoms are held, is 13.2 Å away across the Rh. The learned potential PET-MAD proposed forms at the interface from 27 starts. r²SCAN relaxed 7 of those forms, mostly the likeliest to be lowest. The perfect crystal, in a cell of 108 sites, was searched likewise. The starts had the guest both on sites and in holes, and an atom that it replaces goes to the perfect crystal. A guest beside a vacancy wasn't tried, and a large one may lie lower there. Nor was it tried on the sites of the TiN or inside that, where it may lie lower. Relaxations ran to 0.015 eV/Å, looser than the program's default, on 4 k-points with a Gaussian smearing of 0.25 eV. Each energy is a single point on 25 k-points, at a smearing of 0.15 eV, with a search for lower electronic states, extrapolated to no smearing. In those the program solves a few k-points and interpolates to the rest, which isn't its default, and the search's trials take a coarser mesh. The other cells' meshes are about as dense. The other methods are such single points on r²SCAN's lowest structures, scaled to their own volume of Rh: PBEsol (480 eV, lengths × 0.9943) and RPBE (480 eV, lengths × 1.0142). Neighbours are an element's atoms up to 1.25 times as far as its nearest. A segregation energy is a form's energy less that of the guest's lowest form in the perfect crystal, so a negative one means that the interface binds it. Whether the guest would dissolve or precipitate isn't tested.", "known_errors": "In our tests on 6 cases at interfaces, twice the area moved the lowest segregation energy by 0.04 eV on average (8% of the mean size, and at most 0.11 eV), and the change in the work of separation by 0.07 eV on average (8% of the mean size, and at most 0.18 eV). Harder searches on other potentials found a form over 0.05 eV lower, in the bulk or at the interface, in none of 20 random cases, and on the faces in 4 of 20. None of those tests had a compound wire or SiO2. ", "lab_check": "Too few measurements could be compared to pass or fail our segregation energies at interfaces. Against the only one, a loosely measured enthalpy at Al's interface with Al₂O₃, r²SCAN bound the guest too weakly, by 57% of the measured size.", "clean_interface": {"method": "r²SCAN", "surface_cells_of_wire_and_partner": [16, 13], "angle_between_their_shortest_lattice_vectors_deg": 13.9, "wire_strain_percent": 0, "partner_principal_strains_percent": [-0.4, -0.4], "wire_thickness_A": 13.2, "partner_thickness_A": 9.4, "wire_atoms_in_a_full_layer": 16, "wire_atoms_added_at_the_interface": 0, "wires_outer_layers": [{"atoms": 16, "spacing_from_the_partners_first_layer_A": 2.15}], "pairs_across_the_interface": {"Rh-N": {"shortest_A": 3.32}, "Rh-Ti": {"shortest_A": 2.34, "within_3.62_A": {"pairs_per_nm2": 54.0, "mean_A": 2.91}}}, "work_of_separation_J_m2": 5.56, "work_of_parting_one_layer_within_the_wire_J_m2": 3.4, "found_by": "learned potentials' searches over translations and the number of the wire's atoms, with the lowest forms relaxed in r²SCAN. The orientation and termination were chosen, and the interface was kept sharp."}, "in_the_perfect_crystal": [{"form": "in place of Rh", "r²SCAN": {"site_without_the_guest": {"neighbours": "12 Rh at a mean 2.69 Å", "Voronoi_volume_A3": 13.7}, "guest_to_neighbours_A": {"Rh": [2.67, 2.68, 2.68, 2.68, 2.68, 2.68, 2.68, 2.68, 2.68, 2.68, 2.68, 2.68]}, "guest_Voronoi_volume_A3": 13.5, "largest_move_of_the_host_A": 0.03, "guest_Bader_charge_e": 1.56, "guest_Hirshfeld_moment_muB": 0.0}, "PBEsol": {"guest_Hirshfeld_moment_muB": 0.0}, "RPBE": {"guest_Hirshfeld_moment_muB": 0.0}}], "at_the_interface": [{"form": "in place of Rh, 3.3 Å from the plane", "such_places_per_nm2": 3.0, "r²SCAN": {"site_without_the_guest": {"neighbours": "12 Rh at a mean 2.70 Å", "Voronoi_volume_A3": 13.9}, "guest_to_neighbours_A": {"Rh": [2.65, 2.66, 2.66, 2.66, 2.67, 2.68, 2.68, 2.69, 2.7, 2.7, 2.76, 2.78]}, "guest_Voronoi_volume_A3": 13.8, "largest_move_of_the_host_A": 0.03, "guest_Bader_charge_e": 1.54, "guest_Hirshfeld_moment_muB": 0.0, "segregation_energy_eV": 0.18}, "PBEsol": {"guest_Hirshfeld_moment_muB": 0.0}, "RPBE": {"guest_Hirshfeld_moment_muB": 0.0}}, {"form": "in place of Rh, 3.3 Å from the plane", "such_places_per_nm2": 3.0, "r²SCAN": {"site_without_the_guest": {"neighbours": "12 Rh at a mean 2.71 Å", "Voronoi_volume_A3": 14.0}, "guest_to_neighbours_A": {"Rh": [2.65, 2.65, 2.66, 2.67, 2.69, 2.69, 2.69, 2.7, 2.71, 2.72, 2.76, 2.77]}, "guest_Voronoi_volume_A3": 13.9, "largest_move_of_the_host_A": 0.03, "guest_Bader_charge_e": 1.54, "guest_Hirshfeld_moment_muB": 0.0, "segregation_energy_eV": 0.21}}, {"form": "in place of Rh, 3.4 Å from the plane", "such_places_per_nm2": 3.0, "r²SCAN": {"site_without_the_guest": {"neighbours": "12 Rh at a mean 2.70 Å", "Voronoi_volume_A3": 13.9}, "guest_to_neighbours_A": {"Rh": [2.63, 2.63, 2.63, 2.67, 2.67, 2.68, 2.68, 2.68, 2.71, 2.72, 2.74, 2.81]}, "guest_Voronoi_volume_A3": 13.7, "largest_move_of_the_host_A": 0.05, "guest_Bader_charge_e": 1.54, "guest_Hirshfeld_moment_muB": 0.0, "segregation_energy_eV": 0.25}}, {"form": "in place of Rh, 3.3 Å from the plane", "such_places_per_nm2": 3.0, "r²SCAN": {"site_without_the_guest": {"neighbours": "12 Rh at a mean 2.71 Å", "Voronoi_volume_A3": 14.0}, "guest_to_neighbours_A": {"Rh": [2.64, 2.67, 2.67, 2.67, 2.68, 2.68, 2.7, 2.72, 2.72, 2.73, 2.74, 2.78]}, "guest_Voronoi_volume_A3": 13.9, "largest_move_of_the_host_A": 0.03, "guest_Bader_charge_e": 1.54, "guest_Hirshfeld_moment_muB": 0.0, "segregation_energy_eV": 0.25}}, {"form": "in place of Rh, 3.3 Å from the plane", "such_places_per_nm2": 3.0, "r²SCAN": {"site_without_the_guest": {"neighbours": "12 Rh at a mean 2.70 Å", "Voronoi_volume_A3": 13.9}, "guest_to_neighbours_A": {"Rh": [2.64, 2.66, 2.67, 2.67, 2.68, 2.68, 2.69, 2.69, 2.7, 2.7, 2.71, 2.76]}, "guest_Voronoi_volume_A3": 13.7, "largest_move_of_the_host_A": 0.03, "guest_Bader_charge_e": 1.54, "guest_Hirshfeld_moment_muB": 0.0, "segregation_energy_eV": 0.27}}, {"form": "in place of Rh, 3.4 Å from the plane (the tightest site)", "such_places_per_nm2": 1.0, "r²SCAN": {"site_without_the_guest": {"neighbours": "12 Rh at a mean 2.68 Å", "Voronoi_volume_A3": 13.7}, "guest_to_neighbours_A": {"Rh": [2.64, 2.64, 2.64, 2.67, 2.67, 2.67, 2.68, 2.68, 2.68, 2.71, 2.71, 2.71]}, "guest_Voronoi_volume_A3": 13.5, "largest_move_of_the_host_A": 0.03, "guest_Bader_charge_e": 1.53, "guest_Hirshfeld_moment_muB": 0.0, "segregation_energy_eV": 0.29}}, {"form": "in place of Rh, 1.1 Å from the plane (the roomiest site)", "such_places_per_nm2": 3.0, "r²SCAN": {"site_without_the_guest": {"neighbours": "2 Ti at a mean 2.62 Å, 9 Rh at a mean 2.71 Å and 2 N at a mean 3.71 Å", "Voronoi_volume_A3": 14.2}, "guest_to_neighbours_A": {"Rh": [2.47, 2.54, 2.57, 2.6, 2.62, 2.68, 2.7, 2.73, 2.84], "Ti": [2.79, 3.03, 3.38]}, "guest_Voronoi_volume_A3": 14.1, "largest_move_of_the_host_A": 0.1, "guest_Bader_charge_e": 1.38, "guest_Hirshfeld_moment_muB": 0.0, "segregation_energy_eV": 1.45}}], "lowest_form": {"segregation_energy_eV": {"r²SCAN": 0.18, "PBEsol": 0.11, "RPBE": 0.13}, "agreement": "The methods agree on the sign. In r²SCAN, PBEsol and RPBE the guest prefers the bulk. They span 0.07 eV, or 39% of the largest."}, "cohesion": {"method": "The cell is parted between its two materials by 13 Å of vacuum, with a dipole correction, and relaxed. The change in the work of separation is the guest's energy on the faces less that in its lowest form at the interface (Rice and Wang's measure), so a positive one strengthens it and a negative one embrittles it. This is ideal brittle parting, with no plasticity, and it matters only as far as the guest gathers there. r²SCAN relaxed 2 of the potential's forms on the faces. The two materials stay joined at the cell's second interface.", "lab_check": "This sort missed its lab check, of the sign of a guest's effect on adhesion. With the guest in the lowest form that counted on either face, r²SCAN (in some cases r²SCAN+rVV10) had the right sign in 12 of 13 cases where it lowers a measured adhesion, and in 6 of 11 where it raises one (3 of 11 before we found values on oxides' faces unsound, and stopped counting them). With the guest kept on the wire's face those were 9 of 13 and 9 of 11. Most of the measurements are loose, and a bare face can be far more reactive than a real one.", "doubts": ["Some of these results are doubtful; see the notes after them."], "with_the_guest_on_the_face_of_the_wire": {"form": "in place of Rh, 2.1 Å beneath the outermost plane of the face of Rh", "r²SCAN": {"site_without_the_guest": {"neighbours": "12 Rh at a mean 2.68 Å", "Voronoi_volume_A3": 13.6}, "guest_to_neighbours_A": {"Rh": [2.58, 2.59, 2.59, 2.67, 2.67, 2.67, 2.67, 2.67, 2.67, 2.74, 2.74, 2.74]}, "guest_Voronoi_volume_A3": 13.4, "largest_move_of_the_host_A": 0.02, "guest_Bader_charge_e": 1.56, "guest_Hirshfeld_moment_muB": 0.02, "change_in_work_function_eV": -0.04, "segregation_energy_eV": -0.32}, "PBEsol": {"guest_Hirshfeld_moment_muB": 0.0}, "RPBE": {"guest_Hirshfeld_moment_muB": 0.0}, "change_in_work_of_separation_eV_per_guest": {"r²SCAN": -0.5, "PBEsol": -0.4, "RPBE": -0.41}}, "with_the_guest_on_the_face_of_the_other_material": {"form": "added, 2.1 Å beyond the outermost plane of the face of TiN", "r²SCAN": {"guest_to_neighbours_A": {"Ti": [2.69, 2.69, 2.69], "N": [3.66, 3.66, 3.66]}, "largest_move_of_the_host_A": 0.06, "guest_Bader_charge_e": -0.04, "guest_Hirshfeld_moment_muB": 1.97, "change_in_work_function_eV": -0.79}, "PBEsol": {"guest_Hirshfeld_moment_muB": 1.62}, "RPBE": {"guest_Hirshfeld_moment_muB": 1.78}}, "notes_on_the_results": {"doubts": ["In r²SCAN, PBEsol and RPBE, on the faces, the cell without the guest is magnetic, and the guest can change its moments.", "The clean Rh parts more easily within itself, so this isn't where the joint would break, and its own atoms may also gain by staying on the other face."]}}, "structure": {"about": "The lowest form at the interface, relaxed in r²SCAN, in Å, from the guest outwards. The interface is normal to z.", "cell": [[10.749, 0.0, 0.0], [-5.375, 9.309, 0.0], [5.375, -3.103, 22.64]], "atoms": "Ti 0.00 0.00 0.00; Rh 2.65 0.01 -0.02; Rh 1.28 2.32 -0.03; Rh -1.33 -2.31 -0.05; Rh -1.37 2.28 -0.03; Rh 1.30 0.77 -2.20; Rh -2.68 -0.02 -0.02; Rh 1.35 -2.32 -0.05; Rh -0.01 -1.54 -2.21; Rh -1.36 0.76 -2.21; Rh -1.29 -0.79 2.24; Rh -0.02 1.56 2.28; Rh 1.41 -0.81 2.26; Rh 0.06 -3.13 2.12; Rh -0.04 3.09 -2.21; Rh 2.67 -1.55 -2.22; Rh 2.63 1.62 2.24; Rh -2.71 -1.55 -2.21; Rh -2.75 1.49 2.24; Ti 0.34 -0.09 4.38; Rh 3.96 2.34 -0.04; Rh -2.66 -3.02 2.23; Rh -0.04 4.63 -0.01; Rh 4.00 0.77 -2.22; Rh 2.64 3.10 -2.23; Rh -1.41 3.81 2.25; Rh 4.01 -2.35 -0.01; Rh -4.07 2.28 -0.05; Rh 1.32 -0.78 -4.41; Rh -2.72 3.08 -2.23; Rh 1.32 -3.88 -2.23; Rh -1.37 -3.87 -2.23; Rh -0.03 1.54 -4.41; Rh -1.36 -0.77 -4.41; Rh 4.01 -0.82 2.28; Rh -4.06 0.76 -2.22; Rh 1.30 3.95 2.25; Rh -4.08 -0.76 2.28; Rh 2.72 -3.20 2.23; Ti -1.65 2.04 4.39; Ti -2.55 -0.83 4.37; Ti 1.21 2.70 4.39; Ti -0.53 -2.96 4.37; Rh 5.34 -0.01 -0.01; Rh -2.72 4.61 -0.04; Rh 2.66 1.55 -4.43; Rh -0.02 -3.11 -4.42; Rh -2.73 1.55 -4.44; Ti 2.44 -2.24 4.38; Ti 3.29 0.56 4.37; N -0.87 -1.31 5.56; N -0.03 1.55 5.59; N 2.02 -0.58 5.57; Rh 5.35 -1.55 -2.20; Rh -4.11 3.81 2.11; Rh 4.00 -0.79 -4.41; Rh 4.00 -3.89 -2.21; Rh -1.36 3.86 -4.41; Rh 1.32 3.87 -4.41; Rh 2.67 -3.12 -4.40; Rh -2.71 -3.09 -4.40; Rh -4.06 -0.77 -4.41; Rh -5.50 1.54 2.22; N -2.90 0.83 5.57; Ti -4.53 1.31 4.37; N 1.18 -3.44 5.52; Rh 5.39 -3.09 2.27; Rh -0.01 -0.01 -6.61; Rh -5.41 3.09 -2.22; N 2.87 2.24 5.56; Ti 4.12 3.37 4.37; Ti -1.26 0.35 6.76; Ti 1.70 -5.08 4.37; N -2.08 3.71 5.56; Ti 0.79 -1.79 6.75; Ti 1.62 1.08 6.76; Ti 5.34 -1.56 4.39; Rh 6.71 -2.32 -0.01; Rh -1.36 -2.29 -6.58; Rh -4.06 3.86 -4.40; Rh 1.36 -2.35 -6.59; Rh -5.40 4.65 -0.08; Rh 2.67 -0.03 -6.62; Rh 1.31 2.34 -6.62; Rh -1.38 2.31 -6.62; N -1.69 -4.22 5.52; Rh -5.42 1.54 -4.40; Rh -2.73 0.00 -6.62; N 4.09 -2.73 5.55; N 4.96 0.12 5.55; Ti -0.45 3.21 6.77; Ti -2.11 -2.52 6.75; Rh 5.36 -3.11 -4.41; Ti 4.55 -4.40 4.37; Ti 3.69 -1.06 6.77; Ti -3.33 2.50 6.75; N -4.95 2.99 5.52; N 0.39 -0.12 8.02; Rh 6.68 -3.88 -2.21; Rh 4.03 -2.35 -6.60; Rh -4.06 -2.31 -6.60; Rh -4.10 2.30 -6.59; Rh -0.01 4.66 -6.61; Rh -6.76 3.96 2.12; Ti -0.03 -4.66 6.72; Ti 2.86 -3.93 6.75; Ti 4.53 1.78 6.75; N -2.50 -0.85 8.01; N -1.68 2.02 8.02; Rh -2.69 4.62 -6.58; N -0.44 -2.99 7.99; Rh -5.42 -0.02 -6.60; N 1.21 2.74 8.02; N 2.45 -2.26 8.00; N 3.29 0.60 8.01; Rh -6.76 3.88 -4.40; Rh 0.08 -1.56 -8.86; Rh -1.34 0.75 -8.91; Rh 1.31 0.81 -8.91; N 6.99 -2.05 5.55; Rh 8.01 -4.63 -0.05; N -4.57 1.31 8.00; Ti 7.39 -3.74 4.37; Rh -2.66 -1.50 -8.88; Ti -0.85 -1.33 9.26; Rh 2.69 -1.63 -8.87; Ti -0.03 1.55 9.29; Rh -0.06 3.08 -8.91; Ti 5.75 -3.23 6.77; Ti 6.60 -0.37 6.77; Ti 2.05 -0.59 9.26; N 4.11 3.46 7.99; N 1.62 -5.13 7.99; N 6.16 -4.92 5.57; Rh -5.40 4.65 -6.55; Rh -6.79 2.31 -6.58; Ti -2.92 0.82 9.26; N 5.35 -1.56 8.01; Rh -2.77 3.01 -8.86; Rh -4.14 0.78 -8.87; Ti 1.21 -3.46 9.25; Ti 2.87 2.27 9.26; N 4.51 -4.42 8.01; Rh -1.35 5.35 -8.88; Ti 4.10 -2.74 9.24; Ti 4.94 0.12 9.24; Rh -5.40 -1.56 -8.90; N -1.24 0.33 10.50; N 0.82 -1.80 10.45; N 1.63 1.11 10.50; Rh -5.49 3.12 -8.75; Ti -4.98 2.98 9.25; N -2.08 -2.53 10.44; N -0.48 3.20 10.50; Rh -4.04 5.34 -8.75; Ti -0.90 -1.31 -11.00; Ti -0.03 1.55 -11.02; N 3.70 -1.06 10.47; Ti 2.03 -0.57 -11.00; Rh -6.82 0.79 -8.88; N -3.35 2.49 10.45; Ti 3.27 -5.62 9.26; Ti -2.89 0.82 -11.00; N -0.03 -4.66 10.42; Rh -8.09 4.70 -6.59; N 2.84 -3.94 10.44; N 7.41 -3.71 8.00; N 4.53 1.81 10.44; Ti 7.82 -5.38 6.75; Ti 7.00 -2.05 9.24; Ti -2.07 3.73 -11.00; Ti -3.79 -2.05 -11.01; Ti 0.77 4.38 -11.00; Ti 4.11 -2.71 -11.01; Ti 6.16 -4.89 9.26; Rh -6.68 5.49 -8.75; N 5.74 -3.23 10.47; N 6.60 -0.38 10.47; Ti -4.90 2.94 -11.00; Ti -5.78 0.09 -11.01; Rh -8.14 3.19 -8.86; Ti -4.18 5.94 -11.00; Ti 9.06 -4.19 9.25; Ti -7.86 2.22 -11.00; Rh -9.38 5.49 -8.87; Ti -7.13 5.07 -11.00; N 7.83 -5.36 10.45"}, "run_times": ["relaxations with the learned potential PET-MAD, which propose the guest's sites, 3 runs (108 to 187 atoms): 91 to 206 s each on 16 vCPUs (AMD EPYC).", "r²SCAN relaxation, 4 runs (108 to 109 atoms): 135 to 463 s each on 8 vCPUs (AMD EPYC, Intel Xeon).", "r²SCAN single point, with a search for lower electronic states, in the DFT code, 5 runs (108 to 187 atoms): 35 to 129 s each on one H200.", "r²SCAN single point, with a search for lower electronic states, in the DFT code, 7 runs (108 to 187 atoms): 442 to 2,967 s each on 16 vCPUs (AMD EPYC).", "PBEsol stresses of the perfect crystal, for its lattice, in the DFT code (1 atoms): 6 s on 16 vCPUs (AMD EPYC).", "PBEsol single point, with a search for lower electronic states, in the DFT code (108 atoms): 244 s on 16 vCPUs (AMD EPYC).", "PBEsol single point, with a search for lower electronic states, in the DFT code, 2 runs (108 to 188 atoms): 25 to 72 s each on one H100.", "RPBE stresses of the perfect crystal, for its lattice, in the DFT code (1 atoms): 5 s on 16 vCPUs (AMD EPYC).", "RPBE single point, with a search for lower electronic states, in the DFT code (108 atoms): 301 s on 16 vCPUs (AMD EPYC).", "RPBE single point, with a search for lower electronic states, in the DFT code, 4 runs (108 to 187 atoms): 24 to 74 s each on one H200.", "r²SCAN relaxation, 3 runs (187 atoms): 13 to 68 s each on one H200.", "r²SCAN relaxation, 8 runs (187 atoms): 222 to 318 s each on 16 vCPUs (AMD EPYC, Intel Xeon).", "r²SCAN single point, with a search for lower electronic states, in the DFT code, in which at least one calculation stopped for want of memory (187 atoms): 2,945 s on 16 vCPUs (AMD EPYC).", "PBEsol single point, with a search for lower electronic states, in the DFT code, 4 runs (187 atoms): 43 to 77 s each on one H200.", "r²SCAN relaxation, 2 runs (187 to 188 atoms): 41 to 62 s each on one H100.", "r²SCAN relaxation, in which at least one calculation stopped for want of memory: 2,314 s on 16 vCPUs (Intel Xeon).", "r²SCAN relaxation (188 atoms): 2,619 s on 32 vCPUs (Intel Xeon).", "r²SCAN single point, with a search for lower electronic states, in the DFT code (188 atoms): 5,542 s on 32 vCPUs (AMD EPYC).", "r²SCAN single point, with a search for lower electronic states, in the DFT code (188 atoms): 367 s on one H100.", "RPBE single point, with a search for lower electronic states, in the DFT code, 2 runs (187 to 188 atoms): 60 to 68 s each on one H100."]}